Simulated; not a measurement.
{"formula": "Sc5Si2Sb", "space_group": "I4/mcm", "property": "a calculation that gave no result", "of": {"calculation": "magnetocrystalline anisotropy", "settings": {"functional": "r2SCAN", "self-consistent": false}}, "method": {"name": "magnetocrystalline anisotropy, for the crystal as relaxed in r²SCAN", "program": "dft"}, "notes": ["The remaining notes are on the crystal's structure and ground state.", "r²SCAN can give a metal moments that are too large, or that the real one lacks, and can choose the wrong order."], "structure": {"cell": {"a": 7.158, "c": 12.962}, "sites": [["Sc", "4c", 0, 0, 0], ["Sc", "16l", 0.1647, 0.6647, 0.1408], ["Si", "8h", 0.3685, 0.8685, 0], ["Sb", "4a", 0, 0, 0.25]], "relaxed_in": "r²SCAN", "starting_structure": "a calculated one from the Alexandria database"}, "ground_state": {"method": "r²SCAN", "program": "dft", "energy_above_hull_meV_per_atom": 23, "magnetic_order": "ferromagnetic"}, "notes_on_the_results": {"notes": ["The anisotropy is not settled, since the spins' response to spin–orbit coupling could not be solved."]}, "run_times": {"this_calculation": ["r²SCAN single point with force-theorem magnetic anisotropy, stopped by an error (16 atoms, 147 k-points, spin-polarised): 47 s on 16 vCPUs (AMD EPYC)."]}}